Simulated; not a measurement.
{"material": "amorphous SiO₂/largely crystalline HfO₂ with an oxide layer of U, at 3.6×10¹⁴ cations/cm²", "family": "thinner and thicker dipole layers between amorphous silica and largely crystalline hafnia", "design": {"dopant": "U", "codopant": null, "share": 50, "cations": 4}, "added_cations_1e14_per_cm2": {"U": 3.63}, "method": "Learned potentials made this structure. NEP89 quenched the two films, and PET-MAD relaxed them, and then, with every mass set to 25 u, melted the middle of the stack at 5000 K, held it at 3200 K for 4.5 ps, cooled it to 1400 K in 9 ps and then to 100 K, and relaxed it. r²SCAN at 500 eV (PAW, Γ point, dipole correction) then relaxed it for up to 12 steps, towards 0.12 eV/Å. Atoms tagged 0 stayed where the potentials put them, and those tagged 2 moved as one body. The undoped stacks' and crystalline oxides' values were calculated beforehand in the DFT code, with the same PAW files. A threshold shift is the vacuum step of a blank, which is the same stack with a layer of HfO₂, less this stack's. The blank's layer has as many cations as this one. What HSE06 adds to the blank is taken from a blank with eight. No cell was tested for whether bonds still join the silica to the hafnia.", "check_against_measurements": "At this dose the method failed its check. With La, Al and Y, mean shifts from the blank were 0.165 V off, where predicting no shift gives 0.166, though the three came out in the measured order. From the stack with no layer, which wasn't the check's zero, they were 0.05 V off. The measured values were interpolated or scaled from other doses, and the other elements and quantities are unchecked at this one. No measured shift was compared for U.", "limits": "There is no silicon channel, gate metal or fixed charge, and the layer was put at the interface by hand. The potentials have no explicit long-range electrostatics. PET-MAD's energies favour large dipoles more than r²SCAN's do, so it probably exaggerates differences between layers. The slab's free faces can set its gap. The melt's height is fixed by an assumed volume for each oxide, which the added thickness mostly repeats.", "note": "This is one small glass. Its step scatters from glass to glass by 0.6 to 1.2 V, depending on the layer, so only the mean of many is a prediction. A state's shares are as the DFT code divides it among the atoms, and another division would give other shares.", "zero_of_the_shifts": "The blank only adds HfO₂ to HfO₂, which should shift nothing, yet its vacuum step lies 0.21 ± 0.05 V from that of the stack with no layer, for an unknown cause. So the zero of these shifts is unsure by about that much, and those from the blank were mostly more negative than the measured ones.", "threshold_shift_of_all_cells_V": {"mean": -0.295, "standard_error": 0.068, "cells": 122, "mean_from_the_stack_with_no_layer": -0.094}, "r2SCAN": {"vacuum_step_hafnia_less_silica_eV": -1.011, "slab_gap_eV": 1.568, "highest_filled_state_shares": {"Si": 0.0, "O": 0.9, "Hf": 0.03, "U": 0.07}, "lowest_empty_state_shares": {"Si": 0.0, "O": 0.13, "Hf": 0.0, "U": 0.87}, "threshold_shift_V": -0.001, "largest_force_left_eV_per_angstrom": 0.097, "dopants": {"U": {"effective_coordination_number": 4.54, "oxygen_bond_angstrom": 2.026, "share_of_its_oxygens_on_Si": 0.15, "share_of_its_oxygens_on_Hf": 0.8}}, "Si_O_Si_bridges": 44, "oxygens_on_one_Si": 8, "O_O_bonds": 0}, "structure_from_the_learned_potentials": {"cell_angstrom": [10.5, 10.5, 28.0], "elements": "Si O Si Si Si O O O O Si O O Si O O O O O Si O O Si O O Si Si O Si O Si O O O O Si O O Si O Si O O O Si Si O Si Si Si O Si O O O Si O O O O O O O O Si O O O O O Si O O Hf O Hf O O O O O O Hf O O O Hf Hf O Hf O O Hf Hf Hf O O Hf O Hf O O Hf Hf Hf O Hf O O O Hf O O Hf Hf Hf O O O O O O Hf O O Hf O O O O O O O O O O Hf O O Hf Hf O O O O U O U O O O O U O O O O U O O O", "tags": "0000100111000100000111001101100111011011100001101100001110011011110010002212121222122121222221112111211221222211221221211221112222211111121111111111111111111111", "positions_angstrom": [[8.664, 9.329, 6.014], [10.185, 8.838, 5.953], [7.684, 6.596, 5.867], [7.259, 2.282, 8.292], [8.828, 8.494, 10.994], [2.057, 10.131, 5.935], [5.978, 1.662, 7.499], [3.117, 7.006, 11.299], [3.298, 9.2, 12.629], [2.765, 2.341, 8.897], [9.453, 3.037, 5.02], [3.985, 9.291, 7.41], [4.941, 5.082, 6.04], [10.262, 0.139, 9.173], [10.035, 4.465, 7.269], [1.264, 8.725, 7.998], [8.048, 9.364, 7.534], [1.68, 3.224, 8.066], [7.469, 8.053, 8.333], [3.601, 2.493, 12.735], [3.447, 7.259, 8.828], [4.616, 2.292, 14.022], [6.226, 5.941, 5.524], [8.746, 0.332, 5.403], [5.13, 4.298, 8.943], [1.745, 9.647, 12.164], [8.416, 2.32, 7.177], [9.124, 0.792, 10.164], [4.211, 2.999, 8.921], [5.539, 1.998, 5.953], [4.389, 0.881, 5.683], [0.623, 8.734, 12.824], [10.188, 8.155, 10.136], [7.768, 1.266, 9.424], [3.386, 0.126, 6.724], [2.33, 2.037, 10.417], [1.573, 5.247, 9.721], [2.026, 5.938, 5.887], [9.677, 2.123, 10.879], [4.127, 8.267, 11.54], [6.68, 3.7, 8.95], [6.88, 1.986, 5.03], [7.811, 8.13, 5.265], [4.512, 8.522, 8.711], [0.859, 4.606, 8.183], [0.96, 3.194, 12.36], [2.179, 2.16, 12.029], [1.22, 8.806, 6.377], [3.027, 6.114, 9.909], [4.399, 5.179, 10.104], [9.922, 4.499, 5.64], [8.8, 5.603, 5.244], [1.813, 5.718, 7.488], [5.887, 7.891, 8.192], [9.872, 2.746, 12.371], [9.133, 2.001, 18.803], [5.58, 7.934, 12.151], [4.932, 5.23, 7.643], [3.539, 5.602, 5.421], [1.773, 9.578, 10.529], [0.504, 0.715, 17.029], [0.9, 5.006, 5.124], [4.518, 9.148, 10.202], [0.64, 9.262, 9.403], [7.707, 8.045, 9.908], [8.756, 10.108, 11.21], [4.967, 3.49, 5.729], [1.839, 7.519, 5.634], [3.697, 9.809, 17.251], [8.409, 1.913, 5.606], [7.998, 6.759, 7.481], [3.024, 1.074, 7.968], [6.349, 5.278, 21.454], [7.46, 3.528, 21.164], [7.613, 1.51, 17.666], [10.182, 0.026, 20.966], [8.858, 3.931, 12.831], [7.791, 1.779, 22.978], [3.071, 7.227, 18.45], [4.982, 1.775, 22.93], [10.181, 3.521, 20.962], [3.684, 0.025, 22.553], [9.396, 1.638, 13.478], [2.212, 0.024, 21.161], [7.462, 0.03, 21.164], [7.682, 8.95, 16.482], [1.097, 1.775, 21.443], [6.269, 0.023, 17.13], [1.099, 8.775, 21.446], [2.54, 8.776, 22.976], [2.54, 1.778, 22.969], [8.937, 3.525, 22.551], [1.099, 5.274, 21.444], [0.052, 3.492, 18.859], [1.0, 3.992, 17.16], [9.133, 4.392, 15.694], [6.35, 8.779, 21.452], [5.18, 6.277, 14.058], [1.17, 7.066, 18.433], [0.605, 7.014, 16.508], [4.933, 0.028, 20.97], [10.374, 0.193, 18.777], [0.015, 0.882, 15.181], [8.936, 0.028, 22.553], [7.793, 5.276, 22.98], [7.917, 3.089, 14.439], [10.234, 1.776, 22.922], [4.983, 5.277, 22.929], [2.211, 7.025, 21.162], [6.346, 1.778, 21.453], [2.581, 5.287, 15.11], [6.2, 2.34, 13.703], [3.685, 7.024, 22.554], [3.682, 3.525, 22.553], [4.894, 0.107, 18.693], [10.18, 7.024, 20.962], [4.983, 8.775, 22.926], [5.744, 8.71, 19.227], [2.54, 5.275, 22.975], [8.51, 1.689, 15.835], [4.105, 4.784, 17.706], [8.939, 7.026, 22.554], [7.793, 8.782, 22.98], [3.904, 1.836, 18.55], [5.043, 3.403, 18.783], [0.849, 2.661, 14.956], [4.932, 7.026, 20.969], [10.235, 5.273, 22.919], [4.932, 3.526, 20.971], [2.212, 3.527, 21.158], [10.235, 8.771, 22.922], [6.145, 8.844, 15.0], [8.611, 10.102, 17.931], [4.321, 3.322, 15.193], [6.131, 5.308, 19.321], [0.218, 8.114, 14.735], [5.784, 6.576, 16.898], [7.461, 7.029, 21.17], [4.467, 5.193, 15.752], [4.956, 6.91, 18.785], [6.303, 1.613, 19.331], [0.226, 6.163, 14.034], [8.925, 4.771, 18.362], [0.788, 8.87, 19.219], [3.822, 9.447, 15.277], [0.957, 5.305, 19.372], [6.806, 7.198, 13.649], [6.715, 4.702, 15.286], [3.534, 7.668, 15.53], [1.052, 1.81, 19.397], [4.213, 0.772, 14.624], [0.695, 4.747, 15.354], [6.648, 3.346, 17.466], [8.44, 7.784, 12.396], [8.163, 7.331, 17.586], [9.301, 9.441, 15.3], [7.62, 5.41, 17.093], [8.141, 7.107, 15.078], [1.627, 0.715, 12.593], [1.535, 9.674, 15.06]]}, "structure_after_r2SCAN": {"cell_angstrom": [10.5, 10.5, 28.0], "elements": "Si O Si Si Si O O O O Si O O Si O O O O O Si O O Si O O Si Si O Si O Si O O O O Si O O Si O Si O O O Si Si O Si Si Si O Si O O O Si O O O O O O O O Si O O O O O Si O O Hf O Hf O O O O O O Hf O O O Hf Hf O Hf O O Hf Hf Hf O O Hf O Hf O O Hf Hf Hf O Hf O O O Hf O O Hf Hf Hf O O O O O O Hf O O Hf O O O O O O O O O O Hf O O Hf Hf O O O O U O U O O O O U O O O O U O O O", "tags": "0000100111000100000111001101100111011011100001101100001110011011110010002212121222122121222221112111211221222211221221211221112222211111121111111111111111111111", "positions_angstrom": [[8.664, 9.329, 6.014], [10.185, 8.838, 5.953], [7.684, 6.596, 5.867], [7.259, 2.282, 8.292], [8.849, 8.515, 10.991], [2.057, 10.131, 5.935], [5.978, 1.662, 7.499], [3.194, 7.018, 11.318], [3.305, 9.241, 12.571], [2.793, 2.354, 8.866], [9.453, 3.037, 5.02], [3.985, 9.291, 7.41], [4.941, 5.082, 6.04], [10.232, 0.121, 9.093], [10.035, 4.465, 7.269], [1.264, 8.725, 7.998], [8.048, 9.364, 7.534], [1.68, 3.224, 8.066], [7.469, 8.053, 8.333], [3.69, 2.628, 12.677], [3.454, 7.26, 8.842], [4.792, 2.339, 13.873], [6.226, 5.941, 5.524], [8.746, 0.332, 5.403], [5.15, 4.307, 8.939], [1.778, 9.757, 12.102], [8.416, 2.32, 7.177], [9.132, 0.797, 10.102], [4.228, 3.019, 8.87], [5.539, 1.998, 5.953], [4.389, 0.881, 5.683], [0.583, 8.927, 12.743], [10.218, 8.171, 10.149], [7.741, 1.259, 9.428], [3.386, 0.126, 6.724], [2.428, 2.011, 10.39], [1.6, 5.255, 9.727], [2.026, 5.938, 5.887], [9.769, 2.168, 10.682], [4.196, 8.292, 11.532], [6.696, 3.706, 8.944], [6.88, 1.986, 5.03], [7.811, 8.13, 5.265], [4.512, 8.522, 8.711], [0.859, 4.606, 8.183], [1.058, 3.312, 12.163], [2.278, 2.251, 11.973], [1.22, 8.806, 6.377], [3.052, 6.116, 9.929], [4.427, 5.176, 10.114], [9.922, 4.499, 5.64], [8.8, 5.603, 5.244], [1.813, 5.718, 7.488], [5.887, 7.891, 8.192], [9.975, 2.855, 12.141], [9.489, 2.218, 18.565], [5.668, 8.05, 12.162], [4.932, 5.23, 7.643], [3.539, 5.602, 5.421], [1.776, 9.677, 10.478], [0.73, 0.935, 16.748], [0.9, 5.006, 5.124], [4.534, 9.173, 10.187], [0.635, 9.28, 9.382], [7.734, 8.059, 9.902], [8.79, 10.139, 11.189], [4.967, 3.49, 5.729], [1.839, 7.519, 5.634], [3.978, 10.031, 17.05], [8.409, 1.913, 5.606], [7.998, 6.759, 7.481], [3.024, 1.074, 7.968], [6.754, 5.478, 21.198], [7.866, 3.729, 20.907], [7.967, 1.733, 17.436], [10.587, 0.226, 20.71], [8.973, 4.058, 12.572], [8.196, 1.98, 22.721], [3.369, 7.416, 18.233], [5.387, 1.976, 22.673], [10.586, 3.722, 20.706], [4.09, 0.226, 22.296], [9.522, 1.766, 13.258], [2.618, 0.225, 20.904], [7.867, 0.231, 20.908], [7.884, 9.147, 16.418], [1.502, 1.976, 21.187], [6.578, 0.283, 16.908], [1.504, 8.976, 21.189], [2.946, 8.977, 22.719], [2.945, 1.978, 22.712], [9.342, 3.726, 22.294], [1.504, 5.475, 21.188], [0.435, 3.662, 18.621], [1.295, 4.187, 16.896], [9.283, 4.612, 15.482], [6.755, 8.98, 21.196], [5.074, 6.589, 14.033], [1.459, 7.247, 18.217], [0.766, 7.147, 16.329], [5.338, 0.229, 20.713], [10.719, 0.39, 18.531], [0.184, 1.003, 14.908], [9.341, 0.228, 22.296], [8.198, 5.477, 22.724], [8.043, 3.295, 14.198], [10.64, 1.977, 22.666], [5.388, 5.477, 22.672], [2.616, 7.226, 20.906], [6.752, 1.979, 21.197], [2.841, 5.334, 14.894], [6.351, 2.441, 13.47], [4.09, 7.225, 22.298], [4.088, 3.726, 22.296], [5.222, 0.32, 18.448], [10.585, 7.225, 20.706], [5.388, 8.976, 22.669], [6.085, 8.89, 18.871], [2.945, 5.476, 22.718], [8.736, 1.938, 15.596], [4.394, 4.984, 17.546], [9.344, 7.226, 22.297], [8.198, 8.982, 22.723], [4.232, 2.04, 18.354], [5.37, 3.588, 18.574], [1.006, 2.822, 14.707], [5.337, 7.226, 20.713], [10.64, 5.474, 22.662], [5.337, 3.726, 20.714], [2.617, 3.728, 20.901], [10.64, 8.971, 22.665], [6.28, 8.887, 14.954], [8.89, 10.322, 17.781], [4.58, 3.295, 15.134], [6.526, 5.512, 19.041], [0.197, 8.205, 14.609], [6.108, 6.684, 16.65], [7.866, 7.23, 20.913], [4.708, 5.186, 15.572], [5.246, 7.1, 18.561], [6.653, 1.874, 19.067], [0.419, 6.312, 13.837], [9.275, 4.968, 18.179], [1.142, 9.079, 18.952], [3.872, 9.534, 15.104], [1.351, 5.471, 19.121], [6.845, 7.231, 13.726], [6.864, 5.013, 14.752], [3.501, 7.845, 15.566], [1.43, 1.988, 19.131], [4.384, 0.81, 14.406], [0.906, 4.86, 15.086], [6.95, 3.624, 17.137], [8.462, 7.772, 12.381], [8.438, 7.512, 17.545], [9.415, 9.694, 15.186], [7.931, 5.63, 16.993], [8.41, 7.378, 15.03], [1.714, 0.824, 12.599], [1.647, 9.727, 14.913]]}, "run_times": ["melt and quench of 2 cells with the learned potential PET-MAD, 64 runs (160 atoms): 1,976 to 4,891 s each on 4 vCPUs (AMD EPYC, Intel Xeon).", "r²SCAN relaxation, 128 runs (160 atoms): 357 to 4,882 s each on 16 vCPUs (AMD EPYC, Intel Xeon).", "HSE06 single point, 4 runs (160 atoms): 571 to 777 s each on 16 vCPUs (AMD EPYC)."]}